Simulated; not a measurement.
{"material": "RhSn on Ge(110)", "family": "metallic compounds on silicon and germanium", "design": {"semiconductor": "Ge", "face": "(110)", "contact": "RhSn"}, "name": "RhSn on Ge(110)", "semiconductor": "Ge", "semiconductor_face": "(110)", "contact": "RhSn", "contact_structure": "relaxed from COD 1538742", "contact_space_group": "P2_13", "spin": "none, so any magnetic order is left out", "terminating_element": null, "segregated_element": null, "method": "Periodic cells of alternating semiconductor and contact, each with two interfaces and its own orientation of the contact, which takes the strain. The learned potential PET-MAD chose each cell's endings and arrangement. Our DFT code then relaxed all but the semiconductor's middle in r²SCAN (PAW, 480 eV). A barrier joins r²SCAN's Fermi level to the bulk's HSE06 band edges through the electrostatic potential in that middle, with spin–orbit coupling in the valence edge. It and the interface energy are means of the cell's two interfaces. The interface energy is against the bulk semiconductor and the strained contact, whose strain energy is the learned potential's, at the chemical potentials given, which are in the middle of any range that is left free, and against the pure element for any added atoms. That with no reservoir has each cell at the potentials that favour it least, of those that the two crystals allow. A relaxation has settled once its forces are under 0.12 eV/Å and the next step promises under 0.03 eV, or once they are under 0.35 eV/Å and two steps have gained under 0.03 eV.", "check_against_measurements": {"summary": "This method failed its comparison with measurements on such contacts. Against published barriers of 12 compound contacts on Si and Ge, half of them sputtered nitrides and most with one reading, it was 0.30 eV off (root mean square). The difference between two contacts was 0.36 eV off, which is worse than the 0.26 eV of predicting none, and had the right sign in only 7 of 18 pairs that differ by 0.2 eV or more. Three of the nitrides, including the worst miss, had an amorphous layer at the interface, which the calculation lacks, but it fails without them too. SiGe and interface energies are unchecked. So these values are this method's, and aren't known to be a real contact's.", "properties": {}}, "known_limit": "In the comparison with measurements, six of the seven contacts on Ge whose electron barriers were calculated under 0.35 eV measure 0.49 to 0.60 eV. So a low calculated electron barrier on Ge, or a high one for holes, is probably not a real contact's.", "notes": ["every interface is clean and at 0 K; the search lets the outer 3 to 4 Å of each crystal mix, which for a reactive metal can take up most or all of the contact, as that may be only 11 Å thick", "the search is short and can miss the lowest arrangement, and the barriers have no image lowering or band bending", "the k-mesh is shifted to leave out the zone's centre, so states at a band's very edge aren't sampled; a negative barrier means that the Fermi level lies in the band, and its size is rough", "VASP supplied the band edges' small steps from the k-mesh to the true extrema, and the spin–orbit shift"], "caution": "Some of these results are doubtful; see the notes after them.", "electron_barrier_eV": 0.65, "hole_barrier_eV": -0.0, "hse06_band_gap_eV": 0.65, "interface_energy_J_per_m2": 0.67, "interface_energy_with_no_reservoir_J_per_m2": 1.04, "values_are": "means over the cells", "cells_without_a_result": 0, "barrier_standard_error_eV": 0.14, "barrier_standard_error_is": "from the 0.14 eV by which such a contact's cells usually scatter", "chemical_potentials_against_the_elements_eV": {"Ge": 0.0, "Rh": -0.52, "Sn": -0.52}, "cells": [{"contact_face": "(110)", "contact_strains_percent": [-4.6, -4.6], "area_angstrom2": 68.3, "formula": "Ge77Rh31Sn25", "electron_barrier_eV": 0.65, "hole_barrier_eV": -0.0, "interface_energy_J_per_m2": 0.67, "rough_electron_barriers_at_the_semiconductors_upper_and_lower_faces_from_the_field_in_its_middle_eV": [0.59, 0.72], "k_mesh": [4, 4, 1], "largest_force_eV_per_angstrom": 0.099, "relaxation_settled": true, "thickest_mixed_layer_angstrom": 2.6, "contact_atoms": 56, "contact_atoms_over_3.6_angstrom_from_the_semiconductors": 31, "structure_from_the_learned_potential": {"lattice_angstrom": [[4.013, 5.676, 0.0], [-8.027, 5.676, 0.0], [-2.78, -0.254, 39.118]], "species": ["Rh", "Sn", "Sn", "Rh", "Sn", "Sn", "Sn", "Sn", "Rh", "Sn", "Rh", "Sn", "Rh", "Rh", "Rh", "Ge", "Ge", "Rh", "Ge", "Rh", "Ge", "Ge", "Ge", "Sn", "Ge", "Ge", "Ge", "Ge", "Ge", "Ge", "Ge", "Ge", "Ge", "Ge", "Ge", "Ge", "Ge", "Ge", "Ge", "Ge", "Ge", "Ge", "Ge", "Ge", "Ge", "Ge", "Ge", "Ge", "Ge", "Ge", "Ge", "Ge", "Ge", "Ge", "Ge", "Ge", "Ge", "Ge", "Ge", "Ge", "Ge", "Ge", "Ge", "Ge", "Ge", "Ge", "Ge", "Ge", "Ge", "Ge", "Ge", "Ge", "Ge", "Ge", "Ge", "Ge", "Ge", "Ge", "Ge", "Ge", "Ge", "Ge", "Ge", "Ge", "Ge", "Ge", "Ge", "Ge", "Ge", "Rh", "Ge", "Rh", "Ge", "Rh", "Rh", "Rh", "Ge", "Ge", "Ge", "Ge", "Sn", "Rh", "Sn", "Rh", "Rh", "Sn", "Sn", "Sn", "Sn", "Sn", "Sn", "Rh", "Rh", "Rh", "Rh", "Rh", "Rh", "Rh", "Rh", "Sn", "Sn", "Sn", "Sn", "Sn", "Sn", "Sn", "Sn", "Rh", "Rh", "Rh", "Rh", "Rh", "Rh"], "cartesian_positions_angstrom": [[0.735, 7.393, -16.984], [-1.75, 6.526, -16.937], [2.309, 3.71, -16.929], [-3.22, 10.195, -16.902], [-0.793, 0.891, -16.317], [-4.756, 3.737, -16.222], [-5.82, 6.547, -15.705], [-1.825, 3.8, -15.625], [0.653, 2.942, -15.027], [0.501, 5.635, -14.964], [-3.432, 5.803, -14.941], [-3.37, 8.352, -14.896], [3.089, 4.646, -14.236], [-1.935, 1.768, -14.06], [-5.829, 4.526, -13.834], [0.267, 0.962, -13.349], [-0.17, 8.374, -13.08], [-5.545, 7.524, -12.791], [1.253, 3.931, -12.798], [-2.269, 7.32, -12.57], [-3.994, 5.471, -12.478], [-0.82, 5.2, -12.082], [-2.0, 2.998, -11.934], [-3.711, 9.464, -11.906], [-5.959, 7.056, -10.319], [-2.103, 7.182, -10.062], [-1.98, 1.445, -10.018], [-3.976, 11.335, -10.013], [-3.995, 5.611, -9.955], [-0.06, 5.837, -9.848], [-6.006, 8.448, -8.159], [-2.051, 8.549, -8.021], [-1.973, 2.838, -8.002], [0.042, 4.235, -8.013], [-4.048, 9.948, -8.005], [-4.015, 4.197, -7.985], [-2.007, 7.095, -6.02], [-6.02, 7.095, -6.02], [2.007, 7.095, -6.02], [-4.013, 5.676, -6.02], [-8.027, 5.676, -6.02], [0.0, 5.676, -6.02], [-4.013, 4.257, -4.013], [-4.013, 9.932, -4.013], [0.0, 4.257, -4.013], [-2.007, 8.514, -4.013], [-6.02, 8.514, -4.013], [-2.007, 2.838, -4.013], [-2.007, 7.095, -2.007], [-6.02, 7.095, -2.007], [2.007, 7.095, -2.007], [-4.013, 5.676, -2.007], [-8.027, 5.676, -2.007], [0.0, 5.676, -2.007], [-4.013, 4.257, 0.0], [-4.013, 9.932, 0.0], [0.0, 4.257, 0.0], [-2.007, 8.514, 0.0], [-6.02, 8.514, 0.0], [-2.007, 2.838, 0.0], [-2.007, 7.095, 2.007], [-6.02, 7.095, 2.007], [2.007, 7.095, 2.007], [-4.013, 5.676, 2.007], [-8.027, 5.676, 2.007], [0.0, 5.676, 2.007], [-4.013, 4.257, 4.013], [-4.013, 9.932, 4.013], [0.0, 4.257, 4.013], [-2.007, 8.514, 4.013], [-6.02, 8.514, 4.013], [-2.007, 2.838, 4.013], [-2.007, 7.095, 6.02], [-6.02, 7.095, 6.02], [2.007, 7.095, 6.02], [-4.013, 5.676, 6.02], [-8.027, 5.676, 6.02], [0.0, 5.676, 6.02], [-3.94, 9.83, 7.964], [-6.007, 8.535, 7.98], [0.012, 4.276, 8.006], [-2.032, 2.91, 7.983], [-4.1, 4.251, 8.04], [-1.995, 8.311, 8.236], [-0.058, 5.956, 9.813], [-5.937, 7.174, 10.035], [-3.994, 5.69, 10.096], [-1.982, 1.74, 10.149], [-4.085, 10.751, 10.222], [-2.022, 7.18, 10.48], [-0.041, 3.942, 11.272], [0.125, 1.549, 11.388], [-4.439, 3.29, 11.4], [1.886, 5.381, 11.681], [-6.118, 5.035, 11.789], [-2.146, 3.039, 12.235], [-5.706, 8.586, 12.31], [-3.068, 8.437, 12.332], [-2.114, 5.507, 12.33], [-4.166, 11.035, 13.119], [0.589, 6.719, 13.756], [-6.812, 7.133, 13.982], [-4.632, 5.712, 14.089], [-2.217, 6.996, 14.28], [1.965, 4.336, 14.437], [-0.605, 3.382, 14.435], [-3.625, 8.988, 15.282], [-0.603, 8.86, 15.662], [-0.715, 0.587, 15.799], [-2.111, 5.317, 16.337], [-6.222, 8.025, 16.4], [-6.198, 5.368, 16.404], [-2.208, 2.665, 16.506], [-3.836, 7.055, 17.251], [0.179, 4.186, 17.253], [-0.827, 7.168, 17.704], [-4.829, 9.967, 17.585], [-4.022, 4.267, 18.253], [-0.028, 1.398, 18.357], [-2.518, 9.094, 18.335], [1.466, 6.227, 18.266], [-1.596, 3.424, 19.056], [-5.599, 6.248, 19.048], [-2.595, 6.243, 19.554], [1.424, 3.413, 19.569], [-0.2, 8.106, 20.25], [-4.238, 10.919, 20.278], [-0.171, 5.451, 20.295], [-4.191, 8.299, 20.314], [-5.824, 4.286, 21.009], [-1.807, 1.464, 21.031], [-2.79, 4.334, 21.411], [-6.816, 7.167, 21.407]]}, "structure_relaxed_in_r2scan": {"lattice_angstrom": [[4.013, 5.676, 0.0], [-8.027, 5.676, 0.0], [-2.781, -0.25, 39.152]], "species": ["Rh", "Sn", "Sn", "Rh", "Sn", "Sn", "Sn", "Sn", "Rh", "Sn", "Rh", "Sn", "Rh", "Rh", "Rh", "Ge", "Ge", "Rh", "Ge", "Rh", "Ge", "Ge", "Ge", "Sn", "Ge", "Ge", "Ge", "Ge", "Ge", "Ge", "Ge", "Ge", "Ge", "Ge", "Ge", "Ge", "Ge", "Ge", "Ge", "Ge", "Ge", "Ge", "Ge", "Ge", "Ge", "Ge", "Ge", "Ge", "Ge", "Ge", "Ge", "Ge", "Ge", "Ge", "Ge", "Ge", "Ge", "Ge", "Ge", "Ge", "Ge", "Ge", "Ge", "Ge", "Ge", "Ge", "Ge", "Ge", "Ge", "Ge", "Ge", "Ge", "Ge", "Ge", "Ge", "Ge", "Ge", "Ge", "Ge", "Ge", "Ge", "Ge", "Ge", "Ge", "Ge", "Ge", "Ge", "Ge", "Ge", "Rh", "Ge", "Rh", "Ge", "Rh", "Rh", "Rh", "Ge", "Ge", "Ge", "Ge", "Sn", "Rh", "Sn", "Rh", "Rh", "Sn", "Sn", "Sn", "Sn", "Sn", "Sn", "Rh", "Rh", "Rh", "Rh", "Rh", "Rh", "Rh", "Rh", "Sn", "Sn", "Sn", "Sn", "Sn", "Sn", "Sn", "Sn", "Rh", "Rh", "Rh", "Rh", "Rh", "Rh"], "cartesian_positions_angstrom": [[0.725, 7.384, -16.971], [-1.756, 6.516, -16.951], [2.305, 3.718, -16.962], [-3.225, 10.2, -16.906], [-0.778, 0.9, -16.335], [-4.746, 3.748, -16.258], [-5.814, 6.543, -15.698], [-1.82, 3.791, -15.664], [0.678, 2.966, -15.049], [0.471, 5.662, -14.938], [-3.421, 5.793, -14.909], [-3.387, 8.344, -14.908], [3.133, 4.671, -14.194], [-1.924, 1.772, -14.104], [-5.8, 4.486, -13.848], [0.266, 0.992, -13.323], [-0.14, 8.366, -13.063], [-5.54, 7.5, -12.811], [1.272, 3.933, -12.821], [-2.228, 7.24, -12.585], [-3.977, 5.399, -12.423], [-0.815, 5.094, -11.994], [-2.029, 2.935, -11.903], [-3.658, 9.418, -11.901], [-5.964, 7.103, -10.322], [-2.079, 7.219, -10.057], [-1.996, 1.4, -9.995], [-3.952, 11.33, -10.002], [-3.995, 5.683, -9.932], [-0.086, 5.809, -9.815], [-6.019, 8.468, -8.142], [-2.057, 8.561, -8.007], [-1.983, 2.825, -7.998], [0.024, 4.228, -7.981], [-4.051, 9.952, -7.986], [-4.016, 4.204, -7.993], [-2.007, 7.095, -6.02], [-6.02, 7.095, -6.02], [2.007, 7.095, -6.02], [-4.013, 5.676, -6.02], [-8.027, 5.676, -6.02], [0.0, 5.676, -6.02], [-4.013, 4.257, -4.013], [-4.013, 9.932, -4.013], [0.0, 4.257, -4.013], [-2.007, 8.514, -4.013], [-6.02, 8.514, -4.013], [-2.007, 2.838, -4.013], [-2.007, 7.095, -2.007], [-6.02, 7.095, -2.007], [2.007, 7.095, -2.007], [-4.013, 5.676, -2.007], [-8.027, 5.676, -2.007], [0.0, 5.676, -2.007], [-4.013, 4.257, 0.0], [-4.013, 9.932, 0.0], [0.0, 4.257, 0.0], [-2.007, 8.514, 0.0], [-6.02, 8.514, 0.0], [-2.007, 2.838, 0.0], [-2.007, 7.095, 2.007], [-6.02, 7.095, 2.007], [2.007, 7.095, 2.007], [-4.013, 5.676, 2.007], [-8.027, 5.676, 2.007], [0.0, 5.676, 2.007], [-4.013, 4.257, 4.013], [-4.013, 9.932, 4.013], [0.0, 4.257, 4.013], [-2.007, 8.514, 4.013], [-6.02, 8.514, 4.013], [-2.007, 2.838, 4.013], [-2.007, 7.095, 6.02], [-6.02, 7.095, 6.02], [2.007, 7.095, 6.02], [-4.013, 5.676, 6.02], [-8.027, 5.676, 6.02], [0.0, 5.676, 6.02], [-3.925, 9.823, 7.946], [-6.007, 8.551, 7.965], [0.002, 4.286, 8.034], [-2.019, 2.902, 7.965], [-4.089, 4.242, 8.032], [-1.988, 8.311, 8.217], [-0.039, 6.0, 9.849], [-5.946, 7.128, 9.968], [-3.972, 5.684, 10.082], [-1.976, 1.745, 10.146], [-4.1, 10.746, 10.208], [-2.006, 7.226, 10.463], [-0.029, 3.923, 11.253], [0.157, 1.529, 11.352], [-4.387, 3.316, 11.392], [1.857, 5.377, 11.681], [-6.148, 4.982, 11.77], [-2.117, 3.056, 12.191], [-5.67, 8.56, 12.311], [-3.038, 8.434, 12.361], [-2.147, 5.533, 12.298], [-4.192, 11.033, 13.11], [0.595, 6.722, 13.776], [-6.817, 7.103, 13.942], [-4.645, 5.703, 14.126], [-2.251, 7.014, 14.275], [1.965, 4.317, 14.39], [-0.608, 3.381, 14.421], [-3.637, 9.0, 15.303], [-0.619, 8.836, 15.694], [-0.729, 0.568, 15.786], [-2.122, 5.32, 16.336], [-6.237, 8.033, 16.391], [-6.207, 5.391, 16.4], [-2.201, 2.668, 16.471], [-3.832, 7.059, 17.271], [0.187, 4.203, 17.259], [-0.829, 7.157, 17.72], [-4.84, 9.96, 17.612], [-4.037, 4.268, 18.249], [-0.036, 1.406, 18.331], [-2.529, 9.101, 18.347], [1.47, 6.244, 18.28], [-1.603, 3.436, 19.041], [-5.605, 6.263, 19.05], [-2.608, 6.25, 19.573], [1.421, 3.408, 19.584], [-0.203, 8.102, 20.268], [-4.242, 10.929, 20.281], [-0.178, 5.459, 20.3], [-4.189, 8.307, 20.359], [-5.817, 4.295, 20.994], [-1.798, 1.474, 21.039], [-2.794, 4.328, 21.393], [-6.817, 7.155, 21.43]]}}], "notes_on_the_results": {"notes": ["at hole barriers under 0.02 eV the Fermi level is inside r²SCAN's own valence band, whose holes may hold the barrier up", "in its cell the two crystals have mixed, so the interface isn't abrupt: the barrier there is that of the mixed layer found, and not of the contact's own crystal and face, and the interface energy includes the heat of that reaction, as far as this thin cell and short search let it go", "the search could add or remove atoms at the chemical potentials given, as if from a reservoir, and the interface energy includes what that gained; had the two crystals been their only source, with pure elements left over, the same cells would give 1.04 J/m², or less if those elements reacted in turn"]}, "run_times": ["structure search with the learned potential PET-MAD (133 atoms): 1,168 s on 16 vCPUs (AMD EPYC).", "r²SCAN relaxation in our DFT code (133 atoms): 170 s on 16 vCPUs (AMD EPYC).", "r²SCAN single point in our DFT code (133 atoms): 983 s on 16 vCPUs (AMD EPYC)."]}